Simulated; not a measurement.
{"formula": "Fe7Ni3", "space_group": "C2/m", "property": "magnetic moments under pressure", "method": {"name": "r²SCAN, from cells of slightly less and more volume with the shape and atoms relaxed, at 0 K", "program": "dft", "known_error": "In our tests of r²SCAN on three strongly magnetic metals, the net moment's fall with pressure was within 12% of the measured one in two of them, but three times too small in YFe₂, and in 29 crystals whose d ln m/d ln V was 1 or more, another meta-GGA found no magnetic order in half, and typically differed by a factor of two in the rest."}, "notes": ["The remaining notes are on the crystal's structure and ground state.", "r²SCAN puts the magnetic metals Cr, Fe and Co too low in energy beside many of their compounds, so one that has been made can seem unstable, most of all where that element is among its competing phases.", "r²SCAN can give a metal moments that are too large, or that the real one lacks, and can choose the wrong order."], "caution": "The crystal's structure or ground state is in some doubt; see the notes after the results.", "structure": {"cell": {"a": 14.344, "b": 2.9, "c": 5.651, "beta": 101.34}, "sites": [["Fe", "2a", 0, 0, 0], ["Fe", "4i", 0.2005, 0, 0.6023], ["Fe", "4i", 0.3982, 0, 0.1984], ["Fe", "4i", 0.4002, 0, 0.7007], ["Ni", "2c", 0, 0, 0.5], ["Ni", "4i", 0.1978, 0, 0.103]], "relaxed_in": "r²SCAN", "starting_structure": "a calculated one from the Alexandria database"}, "values": {"log_moment_slope_with_log_volume": 0.46, "hydrostatic_bulk_modulus_GPa": 186}, "ground_state": {"method": "r²SCAN", "program": "dft", "energy_above_hull_meV_per_atom": 39, "magnetic_order": "ferromagnetic"}, "notes_on_the_results": {"notes": ["With 2% less and more volume (steps of 0.02 in ln V), and the shape and atoms relaxed, in the same magnetic order, the pressure changes by +3.88 and −3.55 GPa, which is a bulk modulus of 186 GPa. Each 1% of volume changes a by 0.37%, b by 0.28% and c by 0.35%, and the angles too.", "The integral of the spin density's size, which is 2.46 μB per atom, changes by −0.94% when squeezed and by +0.91% when stretched, so d ln m/d ln V is 0.46. The net moment changes by −0.168 and +0.160 μB per formula unit.", "The remaining notes are on the crystal's structure and ground state.", "The crystal's relaxation moved far from the starting structure."]}, "run_times": {"this_property": ["r²SCAN relaxation in a fixed cell, 9 runs (10 atoms, 864 k-points, spin-polarised): from 42 s (2 steps) to 61 s (3 steps) on 16 vCPUs (AMD EPYC), summing to 7.7 min."]}}